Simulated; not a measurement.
{"formula": "Na3(CO3)Cl", "space_group": "R-3c", "property": "relaxed structure and formation energy", "method": {"name": "r²SCAN", "program": "dft", "known_error": "On oxides and halides in our tests, it missed measured formation enthalpies by 0.07 eV per atom and volumes by 1% on average. Its competing phases and elements may have used any of our builds. Put on one zero, their energies agreed within 0.13 meV per atom in nine of ten, but about one magnetic run in fifty ended in another state."}, "notes": ["A learned potential took the relaxation's first steps, and DFT finished it. No distortion of lower symmetry was looked for, except any that an order of spins or orbitals brings, so the crystal may be unstable against one.", "The hull is built from a list of measured and predicted phases of these elements, in the same method. Most of those were relaxed by a learned potential and then loosely by DFT, which in a few left the potential's cell as it was.", "The formation energy is relative to bcc Na, graphite, O₂ molecules and Cl₂ molecules.", "Our list of phases has no other structure of this formula, so none was compared.", "The gap in r²SCAN is typically 20 to 30% too narrow, by our tests."], "structure": {"cell": {"a": 7.81, "c": 12.861}, "sites": [["Na", "18e", 0.3492, 0, 0.25], ["C", "6a", 0, 0, 0.25], ["O", "18e", 0.8344, 0, 0.25], ["Cl", "6b", 0, 0, 0]], "relaxed_in": "r²SCAN", "before_relaxation": {"source": "a calculated one, made by putting other elements into a structure from the Materials Project or the Crystallography Open Database and relaxing it with the learned potential PET-OMat", "space_group": "R-3c", "cell": {"a": 7.919, "c": 13.22}, "sites": [["Na", "18e", 0.3498, 0, 0.25], ["C", "6a", 0, 0, 0.25], ["O", "18e", 0.835, 0, 0.25], ["Cl", "6b", 0, 0, 0]]}}, "values": {"formation_energy_eV_per_atom": -1.915, "energy_above_hull_meV_per_atom": 17, "cohesive_energy_eV_per_atom": 4.5, "band_gap_eV": 4.95, "gap_is_direct": true, "least_direct_gap_eV": 4.95, "density_g_per_cm3": 2.41, "volume_Å3_per_atom": 14.15, "magnetic_order": "none", "dimensions_of_bonding": 3, "is_polar": false, "nearest_neighbours_Å": {"C–O": 1.29, "Na–O": 2.36, "Na–Cl": 2.76}, "neighbours": {"Na": "4 O (2 at 2.36 and 2 at 2.48 Å) and 2 Cl at 2.76 Å", "C": "3 O at 1.29 Å", "O": "1 C at 1.29 Å and 4 Na (2 at 2.36 and 2 at 2.48 Å)", "Cl": "6 Na at 2.76 Å"}, "shortest_distances_of_other_pairs_Å": {"Na–C": 2.73, "Na–Na": 3.33}, "lowest_mixture_of_other_formulas": [{"formula": "Na2CO3", "space_group": "P2_1/c", "share_of_atoms": 0.75, "formation_energy_eV_per_atom": -1.877, "structure_is_by_analogy": true}, {"formula": "NaCl", "space_group": "Fm-3m", "share_of_atoms": 0.25, "formation_energy_eV_per_atom": -2.098, "structure_is_from": "the Materials Project"}], "energy_above_that_mixture_meV_per_atom": 17}, "notes_on_the_results": {"notes": ["Through its 4 O and 2 Cl, Na shares edges with 6 Na and 1 C, and corners with 10 Na (Na–O/Cl–Na 106 to 180°) and 2 C. Through its 3 O, C shares edges with 3 Na, and corners with 6 Na.", "No moments survive from a start with parallel spins.", "The band gap is direct, at Γ."]}, "run_times": {"relaxation_and_ground_state": ["The learned potential PET-MAD, first guess at the structure, which DFT may not use (16 atoms): 15 s on 4 vCPUs (AMD EPYC).", "r²SCAN single point, 2 runs (16 atoms): 16 s (50 k-points, spin-polarised) and 16 s (175 k-points) on 4 vCPUs (Intel Xeon).", "r²SCAN relaxation (16 atoms, 50 k-points, 5 steps): 10 s on 4 vCPUs (Intel Xeon).", "r²SCAN single point with band energies (16 atoms, 50 k-points, bands at 60 k-points): 6 s on 16 vCPUs (AMD EPYC).", "r²SCAN single point with band energies (16 atoms, 50 k-points, bands at 3 k-points): 3 s on 4 vCPUs (AMD EPYC).", "Together these used 5.6 vCPU-minutes."]}}